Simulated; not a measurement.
{"formula": "Ti2MnIr", "space_group": "P4/mmm", "property": "optical response and colour of a metal", "method": {"name": "r²SCAN", "program": "dft", "known_error": "In our tests on 21 metals, its reflectance near 633 nm missed the measured one by 4 percentage points in the median, but by 19 to 28 in copper, TiN and AuAl₂, and in an earlier test by 38 in VN."}, "notes": ["The spectrum is that of independent particles, without local fields or spin–orbit coupling. The free electrons' damping isn't calculated, but taken as 0.1 eV. The transitions between bands are smeared by 0.1 eV, and their lifetimes, which would smooth peaks and dips, are left out.", "A reflectance is a flat surface's at normal incidence, and the colour is that of its mirror reflection in daylight. They and ε are means over polarisations. The film is free-standing and has that mean ε, and the sunlight is AM1.5G. The sphere is far smaller than the wavelength, and a value for a range is a mean over photon energy.", "The lowest plasmon is taken as the first energy at which ε₁ rises through zero with an ε₂ under 2, or under 5 if that zero is sharp. The strongest peak of energy loss can lie far higher. Over 8 eV ε₁ often grazes zero, so the plasmon can be many eV wide, and another zero could have counted. Its energy hasn't been tested against measurement."], "structure": {"cell": {"a": 4.291, "c": 3.031}, "sites": [["Ti", "2e", 0, 0.5, 0.5], ["Mn", "1a", 0, 0, 0], ["Ir", "1c", 0.5, 0.5, 0]], "relaxed_in": "r²SCAN", "starting_structure": "a calculated one from the Open Quantum Materials Database"}, "values": {"unscreened_plasma_energy_of_free_electrons_eV": 3.55, "least_unscreened_plasma_energy_over_polarisations_eV": 3.4, "polarisation_of_plasmon_and_onset": "none, as they are those of the mean ε", "lowest_plasmon_eV": 14.33, "interband_onset_eV": null, "reflectance_percent": {"450 nm": 62, "550 nm": 62, "633 nm": 62, "650 nm": 61}, "permittivity_at_633_nm": {"ε1": 21, "ε2": 44}, "interband_ε2": {"0.5 eV": 20, "0.75 eV": 15, "1 eV": 22, "1.25 eV": 26, "1.5 eV": 31, "2 eV": 46, "3 eV": 27, "5 eV": 15}, "colour_CIELAB": {"L*": 83, "a*": 1, "b*": 1, "C*": 1}, "sunlight_absorbed_by_an_opaque_piece_percent": 42, "daylight_through_a_10_nm_film_percent": 10, "width_of_hyperbolic_range_eV": 0.0, "absorption_of_a_small_sphere_in_water_um2_per_um3": {"400 to 700 nm": 7.4, "700 to 1350 nm": 2.2}, "mean_interband_ε2_from_800_to_2500_nm": 23}, "ground_state": {"method": "r²SCAN", "program": "dft", "energy_above_hull_meV_per_atom": 37, "magnetic_order": "none"}, "notes_on_the_results": {"notes": ["The free electrons' plasma energy is 3.55 eV (3.6 across c and 3.4 along c). The mean ε₁ first rises through zero at 0.57 eV, but with an ε₂ of 25 that is too damped to count as a plasmon. The lowest zero that is sharp, or has little loss, is the plasmon at 14.33 eV.", "Up to 8 eV, the mean ε₂ of the transitions between bands has a local peak of 47 at 2.0 eV. It is already over 1 at 0.3 eV, the lowest energy that is looked at, so no onset is given. A clear window, in which it stays under 1 just above the plasmon, is looked for only where the plasmon lies under 5 eV.", "The absorption of a small sphere of it in water has no strong, clear peak between 0.5 and 5 eV, but rises to 34 μm² per μm³ by 5 eV. The sphere's plasmon needs ε₁ near −3.5 and a small ε₂.", "From 0.45 eV to 0.61 eV, ε₁ is negative for one polarisation and positive for another, and that is the widest of several such stretches. But to count as hyperbolic it has to be larger in size than ε₂ in both, and no such range is 0.05 eV wide. Within that stretch it comes nearest at 0.57 eV, where ε is −6.9 + 15i across c and 13 + 45i along c.", "The remaining notes are on the crystal's structure and ground state.", "The crystal lies 37 meV per atom above another structure of this formula, one from the Materials Project in space group Fm-3m."]}, "run_times": {"this_property": ["r²SCAN single point with independent-particle optics (4 atoms, 980 k-points, 490-point k-mesh for the optics, 69 bands, k·p interpolation between the k-points): 49 s on 4 vCPUs (Intel Xeon)."]}}